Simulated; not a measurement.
{"formula": "Zr2TaRu5Si2", "space_group": "P4/mbm", "property": "plasma frequency and Fermi velocity", "method": {"name": "r²SCAN", "program": "The DFT code and BoltzTraP2 26.3.1", "known_error": "In our tests on 28 metals, its plasma frequencies missed the measured ones by 13% in the median and were mostly too high, most of all in the magnets Fe and FeSn, at 1.7 and 2.6 times the measured."}, "notes": ["BoltzTraP2 interpolated the bands from 190 irreducible k-points. The sums over the Fermi surface are at 300 K, without spin–orbit coupling. The plasma frequency is Drude's, unscreened. All electrons are taken to have one mean free path λ, which isn't calculated. Correlations that make electrons heavier are left out."], "caution": "Some of these results are doubtful; see the notes after them.", "values": {"plasma_frequency_eV": 2.59, "rms_fermi_velocity_1e5_m_per_s": 3.06, "resistivity_times_mean_free_path_1e-16_ohm_m2": 24.0, "lowest_plasma_frequency_eV": 0.63, "highest_plasma_frequency_eV": 4.4, "resistivity_times_mean_free_path_along_best_axis_1e-16_ohm_m2": 8.5, "resistivity_times_mean_free_path_along_worst_axis_1e-16_ohm_m2": 265}, "structure": {"cell": {"a": 9.71, "c": 3.272}, "sites": [["Zr", "4g", 0.1734, 0.6734, 0], ["Ta", "2a", 0, 0, 0], ["Ru", "2c", 0, 0.5, 0.5], ["Ru", "8j", 0.0701, 0.2088, 0.5], ["Si", "4g", 0.3757, 0.8757, 0]], "relaxed_in": "r²SCAN", "starting_structure": "a calculated one from the Alexandria database"}, "ground_state": {"method": "r²SCAN", "program": "dft", "energy_above_hull_meV_per_atom": 0, "magnetic_order": "none"}, "notes_on_the_results": {"notes": ["The plasma frequency is 0.63 eV in the ab plane and 4.40 along c, with a root mean square of 2.59. On their own k-mesh, these sums have 0.42 states per eV and atom at the Fermi level.", "The resistivity times λ is 265 × 10⁻¹⁶ Ω m² in the ab plane and 8.50 along c, with a harmonic mean of 24.0.", "Its free electrons move almost only along one direction. Such a metal often opens a gap by a Peierls distortion, which needs a larger cell or less symmetry than the relaxation allows."]}, "run_times": {"this_property": ["r²SCAN single point with band energies, 5 runs (20 atoms, 144 k-points): from 20 s (bands at 36 k-points) to 72 s (bands at 320 k-points) on 16 vCPUs, summing to 2.8 min.", "BoltzTraP2, band interpolation and Boltzmann transport, 3 runs (20 atoms, 11 bands): from 2 s (36 irreducible k-points) to 3 s (190 irreducible k-points) on 4 vCPUs (Intel Xeon), summing to 8 s.", "Together these used 46 vCPU-minutes."]}}